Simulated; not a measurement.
{"formula": "BaV13O18", "space_group": "P1", "property": "band gap and magnetic moments under pressure", "method": {"name": "r²SCAN+U (U = 1 eV on V), from cells of slightly less and more volume with the shape and atoms relaxed, at 0 K", "program": "dft", "known_error": "In our tests of r²SCAN on nine mostly stiff crystals without moments, the gap's dE/d ln V was on average 1.0 eV from the measured one and its dE/dP 7 meV per GPa, though a soft crystal's error per GPa can be many times that, and those tests say nothing of a magnet's slopes."}, "notes": ["The remaining notes are on the crystal's structure and ground state.", "In our tests on oxides, the gap in r²SCAN with a U missed measured ones by 0.5 eV on average, and was about as often too wide as too narrow.", "r²SCAN+U can choose the wrong magnetic order, or give one to a crystal that really has none.", "With a U, an order of the d orbitals can distort a crystal far more than it really does."], "caution": "Some of these results are doubtful; see the notes after them.", "structure": {"cell": {"a": 7.205, "b": 7.786, "c": 7.819, "alpha": 110.62, "beta": 107.99, "gamma": 107.72}, "sites": [["Ba", "1a", 0, 0, 0], ["V", "1a", 0.0744, 0.5134, 0.1891], ["V", "1a", 0.1263, 0.19, 0.6779], ["V", "1a", 0.2405, 0.5766, 0.6335], ["V", "1a", 0.3342, 0.9506, 0.573], ["V", "1a", 0.4002, 0.6309, 0.0528], ["V", "1a", 0.4379, 0.3215, 0.5112], ["V", "1a", 0.4988, 0.0067, 0.9941], ["V", "1a", 0.5608, 0.6785, 0.4842], ["V", "1a", 0.6001, 0.3535, 0.9405], ["V", "1a", 0.6676, 0.0575, 0.4292], ["V", "1a", 0.7667, 0.4245, 0.3627], ["V", "1a", 0.8732, 0.802, 0.3085], ["V", "1a", 0.9227, 0.4863, 0.8046], ["O", "1a", 0.0508, 0.669, 0.4512], ["O", "1a", 0.114, 0.3774, 0.9379], ["O", "1a", 0.1626, 0.0625, 0.4214], ["O", "1a", 0.2259, 0.7314, 0.8948], ["O", "1a", 0.2605, 0.4352, 0.3748], ["O", "1a", 0.3096, 0.0967, 0.835], ["O", "1a", 0.3832, 0.7844, 0.3257], ["O", "1a", 0.4084, 0.4561, 0.7835], ["O", "1a", 0.499, 0.8293, 0.7221], ["O", "1a", 0.5027, 0.1727, 0.2737], ["O", "1a", 0.5881, 0.5374, 0.2092], ["O", "1a", 0.6195, 0.2157, 0.667], ["O", "1a", 0.665, 0.8994, 0.1631], ["O", "1a", 0.742, 0.5654, 0.6185], ["O", "1a", 0.7855, 0.2624, 0.1064], ["O", "1a", 0.8269, 0.9375, 0.566], ["O", "1a", 0.8819, 0.6208, 0.0478], ["O", "1a", 0.9561, 0.3322, 0.5469]], "relaxed_in": "r²SCAN+U (U = 1 eV on V)", "starting_structure": "a measured one from the Crystallography Open Database"}, "values": {"gap_slope_with_pressure_meV_per_GPa": null, "gap_slope_with_log_volume_eV": null, "least_direct_gap_slope_with_log_volume_eV": 1.33, "log_moment_slope_with_log_volume": 0.35, "hydrostatic_bulk_modulus_GPa": 151}, "ground_state": {"method": "r²SCAN+U", "program": "dft", "energy_above_hull_meV_per_atom": 2, "band_gap_eV": 0.62, "magnetic_order": "ferrimagnetic", "kind_of_order_is_decided_in_this_method": false}, "notes_on_the_results": {"notes": ["With 2% less and more volume (steps of 0.02 in ln V), and the shape and atoms relaxed, in the same magnetic order, the pressure changes by +3.15 and −2.90 GPa, which is a bulk modulus of 151 GPa. Each 1% of volume changes a by 0.38%, b by 0.30% and c by 0.31%, and the angles too.", "The r²SCAN+U gap changes by −49 meV when squeezed and by +37 meV when stretched. Those make no single slope, as the top of the valence bands moves to another k-point when stretched. The squeezed side alone gives a dE/d ln V of 2.47 eV and the stretched side 1.86, and neither counts as a result.", "The least direct gap changes by −30 meV when squeezed and by +23 meV when stretched, so its dE/d ln V is 1.33 eV and its dE/dP is −8.8 meV per GPa.", "The integral of the spin density's size, which is 0.93 μB per atom, changes by −0.73% when squeezed and by +0.68% when stretched, so d ln m/d ln V is 0.35. The net moment doesn't change.", "Its elastic constants didn't settle whether the structure is mechanically stable, and these results are for it with its symmetry kept.", "The remaining notes are on the crystal's structure and ground state.", "Its volume ends 7% larger than in the measured structure from which it began, which is beyond the usual error.", "The crystal's relaxation began in space group R-3 with 32 atoms in the primitive cell, and didn't keep that symmetry.", "The magnetic order is undecided, since the runs disagree on how the lowest states rank."]}, "run_times": {"this_property": ["r²SCAN+U relaxation in a fixed cell, 9 runs (32 atoms, 5×5×5 k-mesh, spin-polarised): from 12 min to 36 min (both of those: 7 steps) on 16 vCPUs, summing to 3.6 h.", "r²SCAN+U single point with band energies, 3 runs (32 atoms, 5×5×5 k-mesh, spin-polarised): from 2.4 min to 5.8 min (both of those: bands at 38 k-points) on 16 vCPUs, summing to 12 min.", "Together these used 61 vCPU-hours."]}}